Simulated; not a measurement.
{"step": "Mo(CH3NCH2)(N(CH3)2)* → Mo(N(CH3)2)* + CH3NCH2*", "face": "Mo(110)", "about": "Part of a network of reactions for the thermal atomic layer deposition of Mo on itself. The slab was cut from the crystal at rev-vdW-DF2's lattice (a = 3.149 Å), and is 6.7 Å thick, with its lowest 50% of atoms held. In rev-vdW-DF2's tests of this slab with Cl, CO and an adatom, a finer k-mesh than the energies' moved an energy of adsorption by up to 0.03 eV (1.5%), a wider cell (where the site was the same) by 0.02 eV (0.8%), and more held layers by 0.02 eV (0.9%), where the percentages are of those energies' mean size. ", "method": "Plane-wave PAW DFT in our DFT code. rev-vdW-DF2 made the structures and vibrations, from starts that learned potentials proposed, and r²SCAN+rVV10, optB88-vdW and RPBE are single points on those structures. optB88-vdW is close kin to rev-vdW-DF2, so their agreement shows little, and RPBE has no dispersion, so it binds large fragments too weakly. A star marks what is adsorbed. Each fragment is alone in its cell on a clean face, where a film that grows is crowded and rough. Energies are electronic, with no zero-point energy unless they say so. The slab is Mo64, with its lowest 32 atoms held, in a cell of 1.12 nm² by 25 Å, with a dipole correction. Its k-mesh is 2×2 shifted for structures and 3×3 for energies, which are extrapolated from a Gaussian smearing of 0.2 eV. Each energy had a search for lower electronic states. rev-vdW-DF2's also tested for a magnet, and the other methods have spin only where it found one. Wavenumbers are with the slab held still, so by the reduced mass the stretch of a bond to one of its atoms is too low, by up to about half where that atom is much the lighter. Reactants and products are each at their lowest found, and apart, from runs that aren't among those timed here. Atoms count as bonded within 1.22 times the sum of their covalent radii plus 0.1 Å, and hollows of different stacking aren't told apart.", "search": "The learned potential PET-MAD began 18 scans and 40 guesses with the bonds half made, and refined the lowest, which it also tried at 24 other places. Another learned potential climbed from 32 copies of the lowest tops. DFT tried 1 of the lowest paths, and a lower one may exist. Moves between sites and conformers are taken to be faster than the step. One calculator jumped between all these structures, which is the likely cause of any warning on its trajectory's energy.", "known_errors": ["Against 15 barriers of small molecules on Ru, Rh, Ir and NiAl, derived from measurements (three are those of functionals that match molecular beams, one of them RPBE), the mean absolute error was 0.41 eV (46% of the mean size) in rev-vdW-DF2, 0.50 (55%) in r²SCAN+rVV10, 0.35 (39%) in optB88-vdW and 0.16 (18%) in RPBE. On average rev-vdW-DF2 put the 7 from the gas 0.56 eV (77%) too low, the 5 splittings on the surface 0.29 eV (31%) too low and the 3 recombinations 0.28 eV (22%) too high. In rev-vdW-DF2, 29 differences between them of over 0.2 eV (0.87 on average) were 58% off, and 86% had the right sign. So rev-vdW-DF2 missed our pass mark (0.2 eV and 25%, with differences under 50% off and 85% right in sign). RPBE met it. Trends between faces are barely tested. No measured case had a halogen, a precursor or a large ligand, or was on Mo or a silicide.", "In all 26 whole reactions that were checked against tabulated enthalpies (of metal halides, carbonyls and RuO₄), all four methods put the way from the gaseous precursor to the film too far uphill, by a mean 1.6 to 1.9 eV a molecule (47% to 57% of the mean size). Their spread doesn't show this error, and how it's shared among the steps is unknown.", "A random 162 steps were searched again on PET-MAD alone, about three times as hard and from another seed. In rev-vdW-DF2 its top was over 0.1 eV lower (about 14% of a typical barrier) in 24, and that much higher in 11. Only 10 of the lower ones were converged saddles that lead to the products, and those were at most 0.5 eV lower.", "As a test of the program alone, VASP made r²SCAN+rVV10 single points on the same structures for 1099 steps of smaller fragments without spin. Its barriers differed from our DFT code's by a mean 0.004 eV (0.6% of their mean size), and by at most 0.03."], "outcome": "The top is a saddle that was converged on DFT's forces, with a negative curvature along its mode. DFT relaxations from its two sides gave the structures before and after it. Those could stop at 0.05 eV/Å, so either may be a shelf and no true minimum.", "top_above_the_reactants_eV": {"rev-vdW-DF2": 0.98, "r²SCAN+rVV10": 1.04, "optB88-vdW": 0.95, "RPBE": 0.94, "range": "0.10 eV, 10% of their mean size (0.09 eV without RPBE)"}, "reaction_energy_eV": {"rev-vdW-DF2": 0.54, "r²SCAN+rVV10": 0.56, "optB88-vdW": 0.53, "RPBE": 0.47, "range": "0.09 eV, 17% of their mean size (0.03 eV without RPBE)", "signs": "agree"}, "rates": {"about": "By transition-state theory, at kT/h over the highest in free energy of the top and the two sides, with no tunnelling, diffusion or count of equivalent paths. Where two fragments meet, a constant is per site, and is to be multiplied by both coverages. The adsorbate's atoms vibrate harmonically on a rigid slab, with imaginary modes and those under 50 cm⁻¹ raised to that, which understates the entropy of what is loosely bound.", "°C": [200, 300, 400], "forward": {"rev-vdW-DF2_zero_point_change_to_the_top_eV": -0.02, "rev-vdW-DF2_prefactor_over_the_top_at_300_°C_per_s": "9.3e+12", "log10_rate_constant_per_s": {"rev-vdW-DF2": [2.6, 4.5, 5.8], "r²SCAN+rVV10": [2.1, 4.0, 5.4], "optB88-vdW": [2.9, 4.7, 6.0], "RPBE": [3.1, 4.9, 6.1], "range": [1.0, 0.9, 0.7], "range_without_RPBE": [0.8, 0.7, 0.6]}}, "backward": {"rev-vdW-DF2_zero_point_change_to_the_top_eV": 0.0, "rev-vdW-DF2_prefactor_over_the_top_at_300_°C_per_s": "3.6e+12", "log10_rate_constant_per_s": {"rev-vdW-DF2": [7.8, 8.6, 9.2], "r²SCAN+rVV10": [7.4, 8.4, 9.0], "optB88-vdW": [8.0, 8.8, 9.4], "RPBE": [7.6, 8.5, 9.1], "range": [0.6, 0.4, 0.4], "range_without_RPBE": [0.6, 0.4, 0.4]}}}, "in_rev-vdW-DF2": {"apart": {"Mo(CH3NCH2)(N(CH3)2)*": "Mo to 4 Mo; C to 3 Mo; H to 1 Mo; N to 1 Mo (×2)", "Mo(N(CH3)2)*": "Mo to 4 Mo; N to 1 Mo", "CH3NCH2*": "C to 3 Mo; H to 1 Mo; N to 2 Mo"}, "along_the_path": {"before": {"eV_against_the_top_on_the_structures_mesh": -0.98, "parting_Mo1–N5_Å": 2.13, "bonded": "Mo to 4 Mo; C to 3 Mo; H to 1 Mo; N to 1 Mo (×2)"}, "top": {"eV_against_the_top_on_the_structures_mesh": 0.0, "parting_Mo1–N5_Å": 2.92, "bonded": "Mo to 4 Mo; C to 2 Mo; H to 1 Mo; N to 2 Mo; N to 1 Mo"}, "after": {"eV_against_the_top_on_the_structures_mesh": -0.2, "parting_Mo1–N5_Å": 3.75, "bonded": "Mo to 4 Mo; C to 2 Mo; H to 1 Mo; N to 2 Mo; N to 1 Mo"}}, "at_the_top": {"bonds_to_the_slab_Å": {"Mo1–Mo(s)": [2.39, 2.5, 2.86, 2.9], "C2–Mo(s)": [2.26, 2.37], "H3–Mo(s)": [2.1], "N5–Mo(s)": [2.16, 2.38], "N14–Mo(s)": [2.2]}, "own_bonds_Å": {"C2–H3": 1.14, "C2–N5": 1.43, "N5–C6": 1.47, "Mo1–N14": 2.13, "C10–N14": 1.48, "N14–C15": 1.48}, "bader_charge_e": -1.03, "bader_charges_e": {"Mo1": 0.3, "C2": -0.03, "N5": -1.11, "C6": 0.3, "C10": 0.28, "N14": -1.08, "C15": 0.29}, "work_function_eV": {"clean": 4.84, "with_it": 3.65}, "d_band_centre_of_the_bonded_atoms_when_clean_eV": -0.21, "largest_move_of_a_slab_atom_Å": 0.22, "wavenumbers_cm-1": "114i 68 80 109 135 148 155 173 209 218 224 256 260 262 272 290 393 419 489 522 602 883 891 989 993 1053 1073 1087 1092 1102 1112 1175 1181 1363 1369 1384 1390 1401 1414 1416 1422 1425 1426 2455 2853 2858 2880 2905 2909 2942 2951 2965 2980 2988", "structure_Å": "Mo1 0.00 0.00 1.90; C2 1.31 -3.39 1.97; H3 0.17 -3.28 2.08; H4 1.65 -4.06 2.78; N5 1.99 -2.13 1.92; C6 2.92 -1.87 3.03; H7 2.35 -1.64 3.96; H8 3.57 -2.74 3.23; H9 3.56 -1.01 2.79; C10 -2.62 0.65 3.18; H11 -2.89 -0.31 2.72; H12 -3.54 1.27 3.22; H13 -2.28 0.47 4.22; N14 -1.58 1.34 2.40; C15 -1.17 2.54 3.14; H16 -0.33 3.04 2.64; H17 -2.02 3.26 3.20; H18 -0.87 2.28 4.18; Mo(s) 1.85 -1.10 0.02; Mo(s) 0.93 1.44 0.08; Mo(s) -0.94 -1.13 0.02; Mo(s) -1.83 1.49 0.22; Mo(s) 2.69 -3.61 0.20; Mo(s) -0.01 -3.67 0.02"}}, "run_times": ["a search for a fragment's poses with the learned potential PET-MAD (82 atoms): 214 s on 16 vCPUs (AMD EPYC).", "a search for a step's saddles with the learned potential PET-MAD (82 atoms): 503 s on 16 vCPUs (AMD EPYC).", "rev-vdW-DF2 search for a saddle and its ends in our DFT code, with the learned potential PET-MAD choosing the steps (82 atoms): 315 s on 16 vCPUs (AMD EPYC).", "rev-vdW-DF2 relaxation of a slab in our DFT code (64 atoms): 29 s on 16 vCPUs (AMD EPYC).", "rev-vdW-DF2 single point on a slab in our DFT code, with a search for lower electronic states, 3 runs (64 to 82 atoms): 20 to 340 s each on 16 vCPUs (AMD EPYC).", "r²SCAN+rVV10 single point on a slab in our DFT code, with a search for lower electronic states, 2 runs (64 to 82 atoms): 142 to 166 s each on 16 vCPUs (AMD EPYC).", "optB88-vdW single point on a slab in our DFT code, with a search for lower electronic states, 2 runs (64 to 82 atoms): 41 to 63 s each on 16 vCPUs (AMD EPYC).", "RPBE single point on a slab in our DFT code, with a search for lower electronic states, 2 runs (64 to 82 atoms): 34 to 45 s each on 16 vCPUs (AMD EPYC).", "searches for saddles and their ends with a learned potential, and not DFT (82 atoms): 17 s on one shared H100.", "rev-vdW-DF2 force constants of an adsorbate by finite differences in our DFT code, 3 runs (82 atoms): 483 to 789 s each on 16 vCPUs (AMD EPYC)."]}